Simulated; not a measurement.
{"formula": "SrCaAg4In2", "space_group": "R-3m", "property": "plasma frequency and Fermi velocity", "method": {"name": "r²SCAN", "program": "The DFT code and BoltzTraP2 26.3.1", "known_error": "In our tests on 28 metals, its plasma frequencies missed the measured ones by 13% in the median and were mostly too high, most of all in the magnets Fe and FeSn, at 1.7 and 2.6 times the measured."}, "notes": ["BoltzTraP2 interpolated the bands from 319 irreducible k-points. The sums over the Fermi surface are at 300 K, without spin–orbit coupling. The plasma frequency is Drude's, unscreened. All electrons are taken to have one mean free path λ, which isn't calculated. Correlations that make electrons heavier are left out."], "structure": {"cell": {"a": 4.826, "c": 28.727}, "sites": [["Sr", "3a", 0, 0, 0], ["Ca", "3b", 0, 0, 0.5], ["Ag", "6c", 0, 0, 0.1117], ["Ag", "6c", 0, 0, 0.3979], ["In", "6c", 0, 0, 0.2443]], "relaxed_in": "r²SCAN", "starting_structure": "a calculated one from the Alexandria database"}, "values": {"plasma_frequency_eV": 5.63, "rms_fermi_velocity_1e5_m_per_s": 8.63, "resistivity_times_mean_free_path_1e-16_ohm_m2": 14.0, "lowest_plasma_frequency_eV": 4.85, "highest_plasma_frequency_eV": 5.98, "resistivity_times_mean_free_path_along_best_axis_1e-16_ohm_m2": 12.8, "resistivity_times_mean_free_path_along_worst_axis_1e-16_ohm_m2": 17.4}, "ground_state": {"method": "r²SCAN", "program": "dft", "energy_above_hull_meV_per_atom": 63, "magnetic_order": "none"}, "notes_on_the_results": {"notes": ["The plasma frequency is 5.98 eV in the ab plane and 4.85 along c, with a root mean square of 5.63. On their own k-mesh, these sums have 0.39 states per eV and atom at the Fermi level.", "The resistivity times λ is 12.8 × 10⁻¹⁶ Ω m² in the ab plane and 17.4 along c, with a harmonic mean of 14.0."]}, "run_times": {"this_property": ["r²SCAN single point with band energies (8 atoms, 256 k-points, bands at 50 k-points): 23 s on 4 vCPUs (AMD EPYC).", "r²SCAN single point with band energies, 4 runs (8 atoms, 256 k-points): from 9 s to 14 s (both of those: bands at 320 k-points) on 16 vCPUs (AMD EPYC), summing to 46 s.", "BoltzTraP2, band interpolation and Boltzmann transport, 3 runs (8 atoms, 6 bands): from 11 s (319 irreducible k-points) to 18 s (132 irreducible k-points) on 4 vCPUs (AMD EPYC), summing to 42 s.", "Together these used 17 vCPU-minutes."]}}